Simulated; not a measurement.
{"formula": "YOs2", "space_group": "P6_3/mmc", "property": "optical response and colour of a metal", "method": {"name": "r²SCAN", "program": "dft", "known_error": "In our tests on 21 metals, its reflectance near 633 nm missed the measured one by 4 percentage points in the median, but by 19 to 28 in copper, TiN and AuAl₂, and in an earlier test by 38 in VN."}, "notes": ["The spectrum is that of independent particles, without local fields or spin–orbit coupling. The free electrons' damping isn't calculated, but taken as 0.1 eV. The transitions between bands are smeared by 0.1 eV, and their lifetimes, which would smooth peaks and dips, are left out.", "A reflectance is a flat surface's at normal incidence, and the colour is that of its mirror reflection in daylight. They and ε are means over polarisations. The film is free-standing and has that mean ε, and the sunlight is AM1.5G. The sphere is far smaller than the wavelength, and a value for a range is a mean over photon energy. The dip is the lowest clear local minimum from 390 to 750 nm, and its place is only rough.", "The lowest plasmon is taken as the first energy at which ε₁ rises through zero with an ε₂ under 2, or under 5 if that zero is sharp. The strongest peak of energy loss can lie far higher. Over 8 eV ε₁ often grazes zero, so the plasmon can be many eV wide, and another zero could have counted. Its energy hasn't been tested against measurement."], "caution": "The crystal's structure or ground state is in some doubt; see the notes after the results.", "structure": {"cell": {"a": 5.27, "c": 8.915}, "sites": [["Y", "4f", "1/3", "2/3", 0.0657], ["Os", "2a", 0, 0, 0], ["Os", "6h", 0.8289, 0.6578, 0.25]], "relaxed_in": "r²SCAN", "starting_structure": "a calculated one from the Materials Project"}, "values": {"unscreened_plasma_energy_of_free_electrons_eV": 4.02, "least_unscreened_plasma_energy_over_polarisations_eV": 3.78, "polarisation_of_plasmon_and_onset": "along c", "lowest_plasmon_eV": 14.68, "interband_onset_eV": null, "reflectance_percent": {"450 nm": 58, "550 nm": 61, "633 nm": 64, "650 nm": 63}, "permittivity_at_633_nm": {"ε1": -3.6, "ε2": 36}, "dip_in_reflectance": {"wavelength_nm": 490, "reflectance_percent": 56}, "interband_ε2": {"0.5 eV": 74, "0.75 eV": 61, "1 eV": 47, "1.25 eV": 35, "1.5 eV": 38, "2 eV": 35, "3 eV": 18, "5 eV": 11}, "plasmonic_quality_−ε1/ε2_at_633_nm": 0.1, "colour_CIELAB": {"L*": 83, "a*": 3, "b*": 3, "C*": 4}, "sunlight_absorbed_by_an_opaque_piece_percent": 37, "daylight_through_a_10_nm_film_percent": 16, "width_of_hyperbolic_range_eV": 0.0, "absorption_of_a_small_sphere_in_water_um2_per_um3": {"400 to 700 nm": 11, "700 to 1350 nm": 3.6}, "mean_interband_ε2_from_800_to_2500_nm": 49}, "ground_state": {"method": "r²SCAN", "program": "dft", "energy_above_hull_meV_per_atom": 0, "magnetic_order": "none"}, "notes_on_the_results": {"notes": ["The DFT code found the electrons' ground state again for the spectrum, with its own PAW datasets, at the structure that an earlier build had relaxed. The spectrum's ε₁ includes, at each photon energy, the part from the empty bands above those that are summed, and from the atoms' cores where their datasets allow that.", "The free electrons' plasma energy is 4.02 eV (3.8 across c and 4.4 along c). The plasmon is given for light polarised along c, where the crystal conducts best. That polarisation's ε₁ first rises through zero at 0.90 eV, but with an ε₂ of 45 that is too damped to count as a plasmon. The lowest zero that is sharp, or has little loss, is the plasmon at 14.68 eV.", "For light polarised along c, the ε₂ of the transitions between bands is already over 1 at 0.3 eV, the lowest energy that is looked at, so no onset is given. A clear window, in which it stays under 1 just above the plasmon, is looked for only where the plasmon lies under 5 eV.", "At 633 nm, by axis, ε is −5.5 + 36i across c and 0.12 + 35i along c. Depending on the polarisation, it reflects 65% across c and 62% along c, a contrast of 3 points.", "The absorption of a small sphere of it in water has no strong, clear peak between 0.5 and 5 eV, but rises to 50 μm² per μm³ by 5 eV. The sphere's plasmon needs ε₁ near −3.5 and a small ε₂.", "From 3.52 eV to 4.40 eV, ε₁ is negative for one polarisation and positive for another, and that is the widest of several such stretches. But to count as hyperbolic it has to be larger in size than ε₂ in both, and no such range is 0.05 eV wide. Within that stretch it comes nearest at 3.72 eV, where ε is −5.1 + 14i across c and 2.1 + 11i along c.", "ε₁ only grazes zero at the plasmon of 14.68 eV, so a small change in ε₁ would remove that crossing. At energies just above the plasmon it stays under 0.02, and it turns negative again at 14.78 eV. Its widest positive stretch after that is from 15.57 eV to 19.46 eV.", "The remaining notes are on the crystal's structure and ground state.", "Learned potentials relaxed some other structures of this formula and put them higher, and DFT didn't calculate them, so one may still be lower."]}, "run_times": {"this_property": ["r²SCAN single point with independent-particle optics (12 atoms, 320 k-points, 126 empty bands, k·p interpolation between the k-points): 25 s on 16 vCPUs (Intel Xeon)."]}}